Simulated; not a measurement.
{"formula": "WO3", "space_group": "P2_1/c", "property": "Seebeck coefficient against doping and temperature", "of": {"carriers": "electrons"}, "method": {"name": "Boltzmann equation at a constant relaxation time, on HSE06's bands with spin–orbit coupling, as our own script fitted them to its levels and r²SCAN's", "program": "The DFT code and BoltzTraP2 26.3.1", "known_error": "In our only tests with gaps over 1 eV in r²SCAN, on three oxides and TiCoSb, whose gaps reach 2.2 eV, it fell short of all 14 measured coefficients, typically by a third."}, "notes": ["BoltzTraP2 interpolated the bands from 435 k-points that symmetry leaves distinct, and misses further points near the edges by about 1 meV.", "Each mass is that of one parabolic band with as many electrons and the same conductivity or Seebeck coefficient.", "While one sign of carrier conducts, the coefficient depends on how the relaxation time changes with energy, and not on its length. The second set of values has scattering in proportion to the density of states, which in doped crystals missed measurements by more, nearly always falling short, and sometimes had the wrong sign.", "Doping only moves the Fermi level in the static crystal's bands, which is crude at 10²¹ per cm³. Phonon drag and polarons are left out, and whether the crystal can be so doped or so heated isn't calculated.", "The remaining notes are on the crystal's structure and ground state.", "The gap in r²SCAN is typically 20 to 30% too narrow, by our tests."], "caution": "Some of these results are doubtful; see the notes after them.", "structure": {"cell": {"a": 5.285, "b": 5.193, "c": 7.741, "beta": 91.37}, "sites": [["W", "4e", 0.2458, 0.2351, 0.2139], ["O", "4e", 0.0394, 0.5371, 0.2827], ["O", "4e", 0.2482, 0.1848, 0.4941], ["O", "4e", 0.4688, 0.5314, 0.7173]], "relaxed_in": "r²SCAN", "starting_structure": "a calculated one from the Materials Project"}, "values": {"net_doping_per_cm3": [1e+18, 1e+19, 1e+20, 1e+21], "seebeck_coefficient_microvolt_per_K": {"300 K": [-566, -369, -182, -35], "600 K": [-643, -445, -249, -77], "900 K": [-688, -490, -292, -117]}, "seebeck_coefficient_with_scattering_by_density_of_states_microvolt_per_K": {"300 K": [-515, -322, -155, -25], "600 K": [-614, -417, -225, -47], "900 K": [-655, -457, -261, -73]}, "seebeck_coefficient_by_axis_microvolt_per_K": {"best conducting": {"300 K": [-565, -368, -177, -33], "600 K": [-636, -438, -241, -69], "900 K": [-677, -479, -282, -103]}, "second": {"300 K": [-571, -375, -194, -37], "600 K": [-654, -456, -259, -78], "900 K": [-695, -496, -299, -114]}, "third": {"300 K": [-497, -300, -117, -105], "600 K": [-628, -432, -256, -266], "900 K": [-826, -630, -448, -295]}}, "conductivity_over_relaxation_time_1e18_per_ohm_m_s": {"300 K": [0.039, 0.39, 3.9, 38], "600 K": [0.039, 0.39, 3.9, 38], "900 K": [0.039, 0.39, 3.9, 37]}, "conductivity_over_relaxation_time_by_axis_1e18_per_ohm_m_s": {"best conducting": {"300 K": [0.071, 0.71, 7.0, 62], "600 K": [0.068, 0.68, 6.8, 60], "900 K": [0.065, 0.65, 6.5, 58]}, "second": {"300 K": [0.043, 0.43, 4.3, 52], "600 K": [0.047, 0.47, 4.7, 51], "900 K": [0.048, 0.48, 4.9, 49]}, "third": {"300 K": [0.0029, 0.028, 0.21, 1.1], "600 K": [0.0018, 0.018, 0.17, 2.5], "900 K": [0.0024, 0.024, 0.25, 5.1]}}, "fermi_level_above_the_conduction_band_bottom_eV": {"300 K": [-0.1, -0.04, 0.03, 0.23], "600 K": [-0.26, -0.14, -0.01, 0.23], "900 K": [-0.44, -0.25, -0.07, 0.21]}, "conductivity_mass_in_electron_masses": {"300 K": [0.72, 0.73, 0.73, 0.74], "600 K": [0.72, 0.72, 0.72, 0.75], "900 K": [0.73, 0.73, 0.73, 0.76]}, "seebeck_mass_in_electron_masses": {"300 K": [1.8, 1.8, 1.8, 1.2], "600 K": [1.6, 1.6, 1.6, 1.3], "900 K": [1.5, 1.5, 1.5, 1.4]}, "highest_power_factor_over_relaxation_time_1e10_W_per_m_K2_s": {"300 K": 13, "600 K": 29, "900 K": 51}, "doping_at_that_power_factor_per_cm3": {"300 K": 2e+20, "600 K": 3e+20, "900 K": 1e+21}, "seebeck_coefficient_at_that_power_factor_microvolt_per_K": {"300 K": -145, "600 K": -160, "900 K": -117}, "gap_of_these_bands_eV": 3.06}, "ground_state": {"method": "r²SCAN", "program": "dft", "energy_above_hull_meV_per_atom": 0, "magnetic_order": "none"}, "notes_on_the_results": {"notes": ["The bands are r²SCAN's, corrected by a fit to HSE06's own levels at 41 k-points. Near the edges the fit misses a point that is left out of it by about 1 meV, on average.", "The bands have a gap of 3.07 eV, against a gap of 2.17 eV in r²SCAN with spin–orbit coupling.", "Within 0.3 eV of their bottom, the conduction bands have minima at a point near k = (0.06, 0, −0.04) (2 valleys), at Γ (one valley, 0.05 eV higher) and at Γ (one valley, 0.29 eV higher). Here k is in the reciprocal axes of the conventional cell. Valleys with a barrier of under 15 meV between them count as one.", "The values without an axis are for grains of all orientations side by side. In so low a symmetry the axes are the conductivity's principal ones, which are found anew at each doping and temperature. It can conduct under 5% as well along the third as it does at best, so the coefficient there is of little use.", "The highest power factor is sought among the dopings of 10¹⁷ to 10²¹ per cm³ that give the coefficient the carriers' own sign, and leave the Fermi level within 0.5 eV of the gap. At 900 K it is still rising at one of those limits."]}, "run_times": {"this_property": ["r²SCAN+SOC single point with band energies, 6 runs (16 atoms, 48 k-points): from 19 s (bands at 11 k-points) to 2.8 min (bands at 103 k-points) on 16 vCPUs, summing to 11 min.", "Gaussian-process model of a hybrid's correction to the bands, 3 runs: 2 to 3 s each on 4 vCPUs (AMD EPYC), summing to 7 s.", "HSE06+SOC single point with band energies, 2 runs (16 atoms, 24 k-points, light settings): 4.7 min (bands at 12 k-points) and 7.7 min (bands at 18 k-points) on 16 vCPUs (AMD EPYC).", "BoltzTraP2, band interpolation and Boltzmann transport (16 atoms, 16 bands, 435 irreducible k-points): 6 s on 4 vCPUs (AMD EPYC).", "BoltzTraP2, band interpolation and search for valleys (16 atoms, 16 bands, 435 irreducible k-points): 3 s on 4 vCPUs (AMD EPYC).", "Together these used 6.3 vCPU-hours."]}}